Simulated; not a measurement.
{"formula": "Sc2VO4(AsO4)", "space_group": "I-4m2", "property": "surface energy and band edges", "of": {"face": "(1 0 0)", "termination": "2 O, with Sc2VO4As at 1.28 Å beneath it as cut"}, "method": {"name": "r²SCAN on a slab, with HSE06 for the band edges that are marked so", "program": "dft", "known_error": "In our tests on ten faces, ionisation energies were on average 0.4 eV off in HSE06 and 0.8 in r²SCAN, and up to 1.1 and 1.7 too low (MgO), and seven faces' affinities 0.3 and 0.4 eV off on average, and up to 0.9 and 1.2; the surface energy is untested."}, "notes": ["The band edges are the crystal's own, and leave out the face's states in the gap.", "The cut breaks 9.7 Sc–O (2.13 to 2.15 Å) bonds per nm², for the two new faces together.", "The slab is bare and stoichiometric. A learned potential (PET-OMat) chose its cut and starting positions, from which r²SCAN relaxed it, with its middle held. A reconstruction may have been missed.", "The remaining notes are on the crystal's structure and ground state.", "In our tests on thirteen oxides of pentavalent V, the gap in r²SCAN was from 13% narrower than the measured one to 30% wider, and more often wider."], "values": {"surface_energy_J_per_m2": 0.66, "ionisation_energy_eV": 8.24, "electron_affinity_eV": 4.69, "ionisation_energy_hse06_eV": 9.02, "electron_affinity_hse06_eV": 4.25, "gap_at_face_eV": 3.17, "filled_surface_states_above_valence_top_eV": 0.38, "tensile_surface_stress_averaged_over_directions_N_per_m": 2.0, "outer_atoms_move_out_from_slab_middle_A": {"O": -0.04}}, "structure": {"cell": {"a": 6.753, "c": 6.119}, "sites": [["Sc", "2a", 0, 0, 0], ["Sc", "2c", 0, 0.5, 0.25], ["V", "2b", 0, 0, 0.5], ["As", "2d", 0, 0.5, 0.75], ["O", "8i", 0.1915, 0, 0.6806], ["O", "8i", 0.3123, 0, 0.0687]], "relaxed_in": "r²SCAN", "starting_structure": "a calculated one, made by putting other elements into a structure from the Materials Project or the Crystallography Open Database and relaxing it with the learned potential PET-OMat", "slab": {"atoms": 72, "thickness_A": 20.3, "surface_cell": {"a": 6.12, "b": 6.75, "gamma": 90.0}}}, "ground_state": {"method": "r²SCAN", "program": "dft", "energy_above_hull_meV_per_atom": 1, "magnetic_order": "none"}, "run_times": {"this_property": ["The learned potential PET-OMat, first guess at the structure, which DFT may not use (12 atoms): 10 s on 4 vCPUs (AMD EPYC).", "The learned potential PET-OMat, screening and relaxations of candidate slabs, 3 runs (at most 128 atoms): from 2.7 min (1 face) to 14 min (13 faces) on 16 vCPUs (AMD EPYC), summing to 21 min.", "r²SCAN relaxation in a fixed cell, 6 runs (9 k-points, cell with vacuum): from 10 s (36 atoms, 5 steps) to 35 s (60 atoms, 6 steps) on 16 vCPUs (AMD EPYC), summing to 2.3 min.", "r²SCAN single point, 7 runs: from 12 s (12 atoms, 96 k-points) to 40 s (36 atoms, 9 k-points, cell with vacuum) on 4 vCPUs, summing to 3.1 min.", "r²SCAN single point, 7 runs (cell with vacuum): from 9 s (36 atoms, 16 k-points) to 28 s (60 atoms, 16 k-points) on 16 vCPUs, summing to 2.4 min.", "r²SCAN single point with band energies, 3 runs (cell with vacuum): from 50 s (60 atoms, 16 k-points, bands at 24 k-points) to 66 s (60 atoms, 16 k-points, bands at 38 k-points) on 16 vCPUs, summing to 3.0 min.", "r²SCAN single point with band energies, 2 runs (12 atoms, bands at 1 k-point): 7 s (32 k-points) and 7 s (45 k-points) on 4 vCPUs (AMD EPYC).", "HSE06 single point (12 atoms, 32 k-points): 7 s on 16 vCPUs (AMD EPYC).", "HSE06 single point, 3 runs (cell with vacuum): from 29 s (36 atoms, 9 k-points) to 37 s (48 atoms, 4 k-points) on 16 vCPUs (AMD EPYC), summing to 98 s.", "Together these used 8.2 vCPU-hours.", "These runs were for 3 cuts of its faces together."]}}